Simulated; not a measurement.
{"formula": "ZnSe", "space_group": "R3m", "property": "phonon spectrum", "method": {"name": "harmonic phonons by finite displacements in r²SCAN", "program": "The DFT code for the forces and phonopy 4.13 for the dynamical matrices, with our own scripts for the force constants, their interpolation and the sums", "known_error": "In our tests of r²SCAN on insulators without moments, the highest optical frequency at Γ, without any longitudinal shift, was typically 1.3% from the measured one (91 crystals) and the entropy at 298 K 1.2% (62), with nine in ten within about 6 and 4%, but one soft polar mode was 30% too low. Those tests had phonopy's usual interpolation, and not this one, which hasn't been tested against measurement. It's least sure for the softest sound waves, which it can make too stiff or too soft, and so for the displacements, above all in layers, chains or molecules."}, "notes": ["The force constants are from frozen waves at 4 distinct wavevectors, on a superlattice that is at least 8 Å across.", "The LO–TO splitting is from Born charges and ε∞ found by perturbation theory with r²SCAN.", "The optical frequencies at Γ are without the shift of the longitudinal modes.", "On a superlattice under 10 Å across the displacements may be off by 5% or more, since it has few of the long waves on which they rest.", "The sums over the modes are given whether or not the crystal survives to each temperature, and leave out anharmonicity and thermal expansion.", "An instability between the calculated wavevectors could be missed, as could a weak one to a uniform strain.", "The Debye temperature is that of a Debye spectrum with the same mean frequency, and can lie far from the usual one, which rests on the sound waves.", "Wavevectors q are in the reciprocal axes of the conventional cell.", "The remaining notes are on the crystal's structure and ground state.", "The gap in r²SCAN is typically 20 to 30% too narrow, by our tests."], "values": {"has_imaginary_modes": false, "highest_frequency_cm-1": 249, "optical_frequencies_at_gamma_cm-1": [51, 51, 51, 51, 142, 143, 202, 202, 203, 204, 204, 206, 206, 227, 228], "highest_longitudinal_frequency_at_gamma_cm-1": 249, "frequencies_at_zone_boundary_cm-1": {"q = (0, 0, 3/2)": [33, 33, 34, 34, 55, 55, 79, 80, 173, 202, 202, 204, 204, 206, 206, 213, 243, 244], "q = (1/2, 0, 1/2)": [55, 65, 70, 71, 79, 85, 157, 171, 180, 203, 205, 206, 207, 208, 209, 210, 218, 220], "q = (0, 1/2, 1)": [62, 63, 64, 71, 79, 86, 158, 169, 184, 195, 206, 206, 207, 209, 211, 213, 217, 220]}, "dispersion_cm-1": {"(ζ, 0, 0)": {"ζ = 0": [0, 0, 0, 51, 51, 51, 51, 142, 143, 202, 202, 203, 205, 205, 206, 227, 228, 248], "ζ = 3/8*": [52, 67, 68, 70, 82, 86, 135, 166, 171, 203, 205, 206, 207, 208, 209, 214, 217, 227], "ζ = 3/4*": [45, 48, 59, 65, 67, 98, 113, 129, 164, 199, 204, 205, 205, 207, 208, 217, 230, 235], "ζ = 9/8*": [35, 37, 45, 59, 60, 70, 73, 105, 165, 203, 204, 204, 204, 206, 207, 215, 236, 244], "ζ = 3/2": [62, 63, 64, 71, 79, 86, 158, 169, 184, 195, 206, 206, 207, 209, 211, 213, 217, 220]}, "(ζ, ζ, 0)": {"ζ = 0": [0, 0, 0, 51, 51, 51, 51, 142, 143, 202, 202, 203, 205, 205, 206, 227, 228, 248], "ζ = 1/6*": [52, 60, 73, 78, 84, 85, 105, 150, 150, 205, 206, 207, 207, 211, 212, 215, 215, 232], "ζ = 1/4*": [67, 71, 73, 88, 98, 100, 136, 166, 166, 198, 198, 204, 211, 212, 213, 216, 217, 218], "ζ = 1/3*": [61, 69, 77, 103, 109, 112, 156, 162, 167, 191, 192, 194, 210, 212, 215, 217, 219, 220], "ζ = 1/2": [62, 63, 64, 71, 79, 86, 158, 169, 184, 195, 206, 206, 207, 209, 211, 213, 217, 220]}, "(0, 0, ζ)": {"ζ = 0": [0, 0, 0, 51, 51, 51, 51, 142, 143, 202, 202, 205, 205, 206, 206, 227, 228, 249], "ζ = 3/8*": [9, 9, 21, 48, 48, 53, 53, 129, 154, 202, 202, 204, 204, 206, 206, 223, 232, 249], "ζ = 3/4*": [18, 18, 41, 44, 44, 54, 54, 114, 164, 202, 202, 204, 204, 206, 206, 218, 236, 247], "ζ = 9/8*": [26, 26, 39, 39, 55, 55, 61, 97, 170, 202, 202, 204, 204, 206, 206, 215, 240, 246], "ζ = 3/2": [33, 33, 34, 34, 55, 55, 79, 80, 173, 202, 202, 204, 204, 206, 206, 213, 243, 244]}}, "density_of_states": {"bin_width_cm-1": 20, "percent_of_modes": [0, 1, 7, 15, 9, 3, 2, 5, 7, 5, 39, 6, 1]}, "mean_frequency_cm-1": 154, "mean_frequency_by_element_cm-1": {"Zn": 148, "Se": 160}, "debye_temperature_of_the_mean_frequency_K": 295, "widest_gap_cm-1": 0, "zero_point_energy_meV_per_atom": 28.6, "vibrational_free_energy_meV_per_atom": {"50 K": 28, "100 K": 23, "200 K": 2, "298 K": -30, "600 K": -173, "1000 K": -421}, "vibrational_entropy_J_per_K_mol_atoms": {"50 K": 4.6, "100 K": 13.2, "200 K": 26.9, "298 K": 36.1, "600 K": 53.1, "1000 K": 65.7}, "isochoric_heat_capacity_J_per_K_mol_atoms": {"50 K": 8.2, "100 K": 16.6, "200 K": 22.2, "298 K": 23.7, "600 K": 24.6, "1000 K": 24.8}, "isochoric_specific_heat_at_298_K_J_per_g_K": 0.328, "mean_on_site_force_constant_N_per_m": {"Zn": 100, "Se": 138}, "rms_displacement_along_one_axis_at_298_K_Å": {"Zn": 0.113, "Se": 0.098}, "rms_displacement_along_one_axis_at_0_K_Å": {"Zn": 0.048, "Se": 0.042}, "rms_displacement_by_axis_at_298_K_Å": {"Zn": {"c": 0.113, "perpendicular to c": 0.113}, "Se": {"c": 0.096, "perpendicular to c": 0.099}}}, "measured": ["Measured on ZnSe (zincblende, F-43m): Debye temperature 271 K (calorimetric, low-temperature limit).", "Measured on ZnSe (F-43m): Debye temperature 278.5 K (from elastic constants, ultrasonic elastic constants at low temperature).", "Measured on ZnSe (F-43m): Debye temperature 271 K (calorimetric, extrapolated to 0 K).", "Measured on ZnSe (F-43m): heat capacity 50 J/(mol K) (298 K, experimental value from handbooks).", "Measured on ZnSe (F-43m): heat capacity 49 J/(mol K) (polycrystal, CVD).", "Measured on ZnSe (F-43m): heat capacity 24.5 J/(K·mol of atoms) (polycrystal, CVD).", "Measured on ZnSe (zinc blende, F-43m): highest zone-centre phonon 205 cm⁻¹ (powder, 300 K, Raman scattering).", "Measured on ZnSe (zincblende, F-43m): highest zone-centre phonon 207 cm⁻¹ (Raman scattering).", "Measured on ZnSe (α, F-43m): standard entropy 68.1 J/(mol K), or 34 J/(K·mol of atoms) (298.15 K, Knudsen effusion).", "Measured on ZnSe (F-43m): standard entropy 16.8 cal/(mol K) (298 K).", "Measured on ZnSe (α, F-43m): standard entropy 71.94 J/(mol K), or 35.97 J/(K·mol of atoms) (298.15 K, third law, selected value, low-temperature heat capacity).", "Measured on ZnSe (F-43m): zone-centre LO phonon 250 cm⁻¹ (300 K, Raman).", "Measured on ZnSe (zincblende, F-43m): zone-centre LO phonon 250 cm⁻¹ (298 K).", "Measured on ZnSe (cubic, F-43m): zone-centre LO phonon 252 cm⁻¹ (bulk)."], "structure": {"cell": {"a": 4.002, "c": 29.531}, "sites": [["Zn", "3a", 0, 0, 0], ["Zn", "3a", 0, 0, 0.2224], ["Zn", "3a", 0, 0, 0.4446], ["Se", "3a", 0, 0, 0.0833], ["Se", "3a", 0, 0, 0.3054], ["Se", "3a", 0, 0, 0.5279]], "relaxed_in": "r²SCAN", "starting_structure": "a calculated one from the Alexandria database"}, "ground_state": {"method": "r²SCAN", "program": "dft", "energy_above_hull_meV_per_atom": 0, "magnetic_order": "none"}, "notes_on_the_results": {"notes": ["For the interpolation, each force constant, apart from the dipoles' part, which is summed by Ewald's method, is shared among its pair's periodic images, with weights that fall as the seventh power of their distance, and the shares are then adjusted to meet Born and Huang's conditions of rotational invariance and zero stress. That leaves the modes at the superlattice's own wavevectors as they were calculated.", "The zone's boundary is listed only where a wave doubles the cell. The softest mode there has 53% of its kinetic energy on Se and 47% on Zn, and moves the atoms mostly perpendicular to c.", "The spectrum has no gap wider than 6 cm⁻¹.", "The dispersion's lines are in the reciprocal axes of the conventional cell, and run from Γ up to the wave that doubles the primitive cell. A point with * is interpolated, which is least sure for the lowest branches, and can make a real mode imaginary, or an imaginary one real. At ζ = 0 the longitudinal modes have their shift for that direction. On a superlattice under 10 Å across, a low mode with * can be off by half or more, as one was in our test of HfVGe."]}, "run_times": {"this_property": ["r²SCAN single point, 13 runs (6 atoms, 200 k-points): 12 to 39 s each on 4 vCPUs (AMD EPYC), summing to 6.6 min.", "r²SCAN single point, 30 runs (12 atoms, 100 k-points): 12 to 16 s each on 16 vCPUs (AMD EPYC), summing to 6.6 min.", "r²SCAN DFPT permittivity and Born charges with their ground state (6 atoms, 121 k-points, 392-point k-mesh for the density and further k-points of its own for the field's response): 71 s on 4 vCPUs (AMD EPYC).", "phonopy, phonon spectrum and thermal properties from given force constants (6 atoms): 2 s on 4 vCPUs (Intel Xeon).", "phonopy, phonon spectrum and thermal properties from given force constants (6 atoms): 4 s on 1 vCPU (Intel Xeon).", "phonopy, phonon density of states from given force constants (6 atoms): 2 s on 1 vCPU (Intel Xeon).", "phonopy, phonon dispersion from given force constants (6 atoms): 1 s on 1 vCPU (Intel Xeon).", "Together these used 2.3 vCPU-hours."]}}